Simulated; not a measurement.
{"material": "P4/mmm BaNb₇O₉(001) on P6₃/mmc Ti₂AlN(0001)", "family": "joints between two conductors", "design": {"substrate": "Ti2AlN", "film": "BaNb7O9", "fit": 1}, "method": "One abrupt interface between two stoichiometric slabs in vacuum, at 0 K, with the film strained to the substrate. Indices are on the axes of each space group's standard setting. Each crystal was relaxed beforehand in r²SCAN+rVV10 in VASP. The learned potential PET-MAD ranked its faces and endings, and with D3 chose the arrangement, and but for magnetic metals and some other magnets set the film's thinning and inner displacements and each slab's far face, which DFT holds as they are. r²SCAN+rVV10 in our DFT code (PAW, 480 eV, dipole correction) relaxed up to 6 Å on each side of the interface, and the same atoms of each slab alone, for up to three pairs of endings. The values are those of the pair with the highest work of separation less the cost of its two cuts, which is the potential's less what the bare slabs gain in DFT.", "check_against_measurements": {"summary": "The works were compared with published values for 30 pairs. The 6 pairs of solid elements, whose values rest on estimated surface energies, were 0.27 J/m² off (root mean square), but the 24 of a metal on a carbide, nitride or boride, mostly measured as liquid drops and then raised by 28% (the median by which the solid metals' calculated surface energies exceed their liquids' measured surface tensions), were 1.3 J/m² too high on average, and their differences hardly beat predicting none (1.15 against 1.26 J/m²). The work functions of 41 faces, nearly all of elements, were 0.31 eV off, and 0.11 eV too low on average. Works between other compounds, and the distance, are unchecked. About a fifth of the library was added after this comparison: most of its magnets, ordered alloys and semimetals, every crystal of over 24 atoms, and those with Pr, Nd or a noble gas.", "properties": {"work of separation": {"bar": "missed, with an error in a change of 1.18 J/m², against a bar of 0.45 and 1.44 for predicting no change", "least_change_taken_as_resolved": "1.45 J/m²"}, "contact potential": {"bar": "missed, with an error in a change of 0.41 eV, against a bar of 0.30 and 0.82 for predicting no change", "least_change_taken_as_resolved": "0.45 eV"}}}, "warnings": ["Nothing tests how far the two crystals would react in time, or whether this interface could be grown. Other faces, endings or oxygen contents can give very different values."], "substrate": {"formula": "Ti2AlN", "space_group": "P6_3/mmc", "lattice_lengths_A": [2.975, 2.975, 13.605], "face": "(0001)", "cells_in_the_ending": 1, "outer_planes_before_relaxing": "Ti, N at 1.2 Å, Ti at 2.3 Å", "on_the_relaxed_bare_face": "each element's outermost atom lies at a depth of 0.0 Å for Ti, 1.1 Å for N and 4.5 Å for Al", "bare_work_function_eV": 4.88}, "film": {"formula": "BaNb7O9", "space_group": "P4/mmm", "lattice_lengths_A": [4.191, 4.191, 12.408], "face": "(001)", "cells_in_the_ending": 1, "outer_planes_before_relaxing": "NbO₂, Nb₂O at 2.1 Å", "on_the_relaxed_bare_face": "each element's outermost atom lies at a depth of 0.0 Å for O, 0.1 Å for Nb and 10.1 Å for Ba", "note": "The lattice lengths are the unstrained crystal's, and the bare levels the strained film's.", "bare_work_function_eV": 3.24}, "fit": "5 cells of BaNb₇O₉(001) on 12 of Ti₂AlN(0001), with [110] along [11-20], in 92.0 Å² and 181 atoms; the film is strained by +4.3% and +0.4% in the plane and −1.3% along its normal", "values": {"work_of_separation_J_per_m2": 2.48, "shortest_distance_across_A": 2.02, "contact_potential_eV": -1.64}, "standard_errors": {}, "definitions": {"work_of_separation_J_per_m2": "The energy to part the interface into two relaxed slabs, with the film still strained.", "shortest_distance_across_A": "The shortest distance between an atom of the substrate and one of the film.", "contact_potential_eV": "The film's work function less the substrate's, on the bare faces that join."}, "search": ["the learned potential PET-MAD, with D3's dispersion, relaxed 32 placings of 4 pairs of endings, and has a work of separation of 3.06 J/m² for this one", "Ti₂AlN ends, before relaxing and in one cell of its face, in Ti, N at 1.2 Å, Ti at 2.3 Å", "BaNb₇O₉ ends, before relaxing and in one cell of its face, in NbO₂, Nb₂O at 2.1 Å"], "other_endings": [], "bonding": "shortest distance across 2.02 Å (O–Ti, the film's atom first); contacts within 1.17 times their covalent radii and 0.7 Å of both atoms' shortest: O–Ti 21.7 per nm² at 2.02–2.53 Å, Nb–Ti 6.5 per nm² at 2.47–2.65 Å", "structure": {"cell_A": [[5.95, 0.0, 0.0], [-2.975, 15.459, 0.0], [0.0, 0.0, 38.4]], "symbols": "Al Ti N Ti Al Ti N Ti Al Ti N Ti Al Ti N Ti Al Ti N Ti Al Ti N Ti Al Ti N Ti Al Ti N Ti Al Ti N Ti Al Ti N Ti Al Ti N Ti Al Ti N Ti Al Ti N Ti Al Ti N Ti Al Ti N Ti Al Ti N Ti Al Ti N Ti Al Ti N Ti Al Ti N Ti Al Ti N Ti Al Ti N Ti Al Ti N Ti Al Ti N Ti Al Ti N Ti Ba O O O Nb Nb Nb O Nb O O O Nb Nb Nb O O Ba O O O Nb Nb Nb O Nb O O O Nb Nb Nb O O Ba O O O Nb Nb Nb O Nb O O O Nb Nb Nb O O Ba O O O Nb Nb Nb O Nb O O O Nb Nb Nb O O Ba O O O Nb Nb Nb O Nb O O O Nb Nb Nb O O", "substrate_atoms": 96, "positions_from_the_learned_potential_A": [[0.0, 1.71, 7.43], [1.49, 0.86, 9.66], [5.95, 0.0, 10.83], [-0.0, 1.72, 11.99], [1.49, 0.86, 14.2], [-0.01, 1.71, 16.48], [2.97, 15.43, 17.67], [1.48, 0.85, 18.81], [2.98, 1.71, 7.43], [4.46, 0.86, 9.66], [2.97, 0.0, 10.83], [2.97, 1.72, 11.99], [4.46, 0.86, 14.2], [2.99, 1.71, 16.48], [0.0, 15.43, 17.67], [4.46, 0.82, 18.81], [1.49, 4.29, 7.43], [2.97, 3.43, 9.66], [1.49, 2.58, 10.83], [1.49, 4.29, 11.99], [2.98, 3.44, 14.2], [1.49, 4.31, 16.43], [1.49, 2.58, 17.56], [2.95, 3.53, 18.76], [0.0, 6.87, 7.43], [1.49, 6.01, 9.66], [-0.0, 5.15, 10.83], [-0.0, 6.87, 11.99], [1.49, 6.01, 14.2], [0.01, 6.86, 16.37], [0.01, 5.2, 17.58], [1.49, 6.17, 18.77], [-1.49, 9.44, 7.43], [-0.0, 8.59, 9.66], [4.46, 7.73, 10.83], [-1.49, 9.45, 11.99], [-0.0, 8.59, 14.2], [-1.49, 9.45, 16.35], [-1.49, 7.77, 17.47], [-0.01, 8.61, 18.67], [4.46, 4.29, 7.43], [-0.0, 3.43, 9.66], [4.46, 2.58, 10.83], [4.46, 4.29, 11.99], [-0.0, 3.44, 14.2], [4.46, 4.29, 16.44], [4.46, 2.6, 17.69], [0.02, 3.53, 18.76], [2.98, 6.87, 7.43], [4.46, 6.01, 9.66], [2.97, 5.15, 10.83], [2.97, 6.87, 11.99], [4.46, 6.01, 14.2], [2.97, 6.86, 16.37], [2.96, 5.2, 17.58], [4.46, 6.15, 18.61], [1.49, 9.44, 7.43], [2.97, 8.59, 9.66], [1.49, 7.73, 10.83], [1.49, 9.45, 11.99], [2.98, 8.59, 14.2], [1.49, 9.44, 16.35], [1.49, 7.74, 17.5], [2.98, 8.61, 18.67], [0.0, 12.02, 7.43], [1.49, 11.16, 9.66], [-0.0, 10.31, 10.83], [-0.0, 12.02, 11.99], [1.49, 11.16, 14.2], [0.02, 12.02, 16.4], [0.05, 10.29, 17.49], [1.48, 11.01, 18.8], [-1.49, 14.6, 7.43], [-0.0, 13.74, 9.66], [-1.49, 12.88, 10.83], [-1.49, 14.6, 11.99], [-0.0, 13.74, 14.2], [-1.49, 14.6, 16.47], [-1.49, 12.81, 17.52], [-0.02, 13.61, 18.77], [2.98, 12.02, 7.43], [-1.49, 11.16, 9.66], [2.97, 10.31, 10.83], [2.97, 12.02, 11.99], [-1.49, 11.16, 14.2], [2.95, 12.02, 16.4], [2.93, 10.29, 17.49], [-1.49, 10.98, 18.61], [1.49, 14.6, 7.43], [2.97, 13.74, 9.66], [1.49, 12.88, 10.83], [1.49, 14.6, 11.99], [2.98, 13.74, 14.2], [1.49, 14.59, 16.47], [1.49, 12.82, 17.64], [3.0, 13.6, 18.78], [-1.48, 14.76, 30.82], [1.48, 14.75, 30.97], [0.0, 13.21, 29.07], [2.98, 0.85, 29.07], [1.49, 14.76, 28.95], [0.0, 13.21, 26.98], [2.98, 0.84, 26.98], [-1.49, 14.76, 26.93], [1.48, 14.77, 24.9], [-0.0, 13.19, 24.92], [2.97, 0.85, 24.88], [-1.49, 14.76, 22.92], [0.0, 13.22, 22.88], [3.0, 0.81, 22.81], [1.49, 14.76, 20.99], [0.0, 13.32, 20.78], [2.98, 0.84, 20.58], [1.49, 5.49, 30.82], [4.46, 5.47, 30.97], [2.98, 3.94, 29.07], [2.98, 7.03, 29.07], [4.47, 5.48, 28.95], [2.98, 3.94, 26.98], [2.98, 7.03, 26.98], [1.49, 5.48, 26.93], [4.46, 5.54, 24.85], [2.97, 3.96, 24.92], [2.98, 7.06, 24.8], [1.48, 5.47, 22.86], [2.99, 3.95, 22.88], [2.98, 7.0, 22.68], [4.46, 5.25, 20.93], [2.97, 3.81, 20.77], [2.98, 6.94, 20.18], [4.47, 2.4, 30.82], [1.48, 2.38, 30.97], [0.0, 0.84, 29.07], [0.01, 3.94, 29.07], [1.49, 2.39, 28.95], [0.0, 0.85, 26.98], [0.0, 3.94, 26.98], [4.46, 2.39, 26.93], [1.48, 2.38, 24.95], [-0.0, 0.85, 24.88], [0.0, 3.96, 24.92], [4.46, 2.37, 22.91], [-0.02, 0.82, 22.81], [-0.03, 3.94, 22.88], [1.48, 2.38, 20.98], [-0.01, 0.84, 20.58], [-0.01, 3.8, 20.77], [1.49, 11.67, 30.82], [-1.49, 11.66, 30.97], [2.98, 10.12, 29.07], [2.98, 13.21, 29.07], [-1.48, 11.67, 28.95], [2.98, 10.12, 26.98], [2.98, 13.21, 26.98], [1.49, 11.66, 26.93], [-1.49, 11.6, 24.87], [2.98, 10.09, 24.8], [2.97, 13.19, 24.92], [1.48, 11.66, 22.85], [2.97, 10.12, 22.68], [2.97, 13.21, 22.88], [-1.49, 11.88, 20.94], [2.96, 10.17, 20.31], [2.96, 13.32, 20.78], [-1.48, 8.58, 30.82], [1.48, 8.56, 30.97], [0.0, 7.03, 29.07], [0.01, 10.12, 29.07], [1.49, 8.58, 28.95], [0.0, 7.03, 26.98], [0.0, 10.12, 26.98], [-1.49, 8.57, 26.93], [1.48, 8.57, 24.82], [-0.02, 7.06, 24.8], [-0.02, 10.09, 24.8], [-1.49, 8.57, 22.71], [-0.01, 7.0, 22.68], [0.01, 10.11, 22.68], [1.48, 8.57, 20.83], [-0.01, 6.94, 20.18], [0.01, 10.18, 20.3]], "relaxed_positions_A": [[0.0, 1.71, 7.43], [1.49, 0.86, 9.66], [5.95, 0.0, 10.83], [-0.0, 1.72, 11.99], [1.49, 0.86, 14.2], [-0.01, 1.72, 16.5], [2.97, 15.42, 17.69], [1.49, 0.86, 18.84], [2.98, 1.71, 7.43], [4.46, 0.86, 9.66], [2.97, 0.0, 10.83], [2.97, 1.72, 11.99], [4.46, 0.86, 14.2], [2.99, 1.72, 16.5], [0.01, 15.42, 17.69], [4.46, 0.81, 18.83], [1.49, 4.29, 7.43], [2.97, 3.43, 9.66], [1.49, 2.58, 10.83], [1.49, 4.29, 11.99], [2.98, 3.44, 14.2], [1.49, 4.31, 16.45], [1.49, 2.58, 17.59], [2.96, 3.55, 18.8], [0.0, 6.87, 7.43], [1.49, 6.01, 9.66], [-0.0, 5.15, 10.83], [-0.0, 6.87, 11.99], [1.49, 6.01, 14.2], [0.02, 6.86, 16.4], [0.01, 5.19, 17.6], [1.49, 6.16, 18.84], [-1.49, 9.44, 7.43], [-0.0, 8.59, 9.66], [4.46, 7.73, 10.83], [-1.49, 9.45, 11.99], [0.0, 8.59, 14.2], [-1.49, 9.44, 16.37], [-1.49, 7.78, 17.49], [-0.02, 8.6, 18.71], [4.46, 4.29, 7.43], [-0.0, 3.43, 9.66], [4.46, 2.58, 10.83], [4.46, 4.29, 11.99], [0.0, 3.44, 14.2], [4.46, 4.3, 16.46], [4.46, 2.62, 17.7], [0.02, 3.55, 18.8], [2.98, 6.87, 7.43], [4.46, 6.01, 9.66], [2.97, 5.15, 10.83], [2.97, 6.87, 11.99], [4.46, 6.01, 14.2], [2.96, 6.86, 16.4], [2.97, 5.19, 17.6], [4.46, 6.14, 18.64], [1.49, 9.44, 7.43], [2.97, 8.59, 9.66], [1.49, 7.73, 10.83], [1.49, 9.45, 11.99], [2.98, 8.59, 14.2], [1.49, 9.43, 16.39], [1.49, 7.74, 17.54], [2.99, 8.6, 18.71], [0.0, 12.02, 7.43], [1.49, 11.16, 9.66], [-0.0, 10.31, 10.83], [-0.0, 12.02, 11.99], [1.49, 11.16, 14.2], [0.03, 12.01, 16.43], [0.04, 10.28, 17.54], [1.49, 11.0, 18.91], [-1.49, 14.6, 7.43], [-0.0, 13.74, 9.66], [-1.49, 12.88, 10.83], [-1.49, 14.6, 11.99], [0.0, 13.74, 14.2], [-1.49, 14.61, 16.49], [-1.49, 12.82, 17.52], [-0.04, 13.61, 18.81], [2.98, 12.02, 7.43], [-1.49, 11.16, 9.66], [2.97, 10.31, 10.83], [2.97, 12.02, 11.99], [-1.49, 11.16, 14.2], [2.95, 12.01, 16.43], [2.93, 10.28, 17.54], [-1.48, 11.02, 18.61], [1.49, 14.6, 7.43], [2.97, 13.74, 9.66], [1.49, 12.88, 10.83], [1.49, 14.6, 11.99], [2.98, 13.74, 14.2], [1.49, 14.59, 16.5], [1.49, 12.84, 17.67], [3.02, 13.61, 18.81], [-1.48, 14.77, 30.86], [1.48, 14.75, 31.01], [-0.0, 13.21, 29.11], [2.98, 0.85, 29.11], [1.49, 14.76, 28.99], [-0.0, 13.22, 27.02], [2.98, 0.85, 27.02], [-1.49, 14.76, 26.97], [1.49, 14.76, 24.93], [-0.0, 13.2, 24.95], [2.97, 0.84, 24.93], [-1.49, 14.77, 22.97], [0.01, 13.23, 22.9], [2.98, 0.84, 22.85], [1.49, 14.78, 21.02], [0.01, 13.34, 20.82], [2.96, 0.83, 20.66], [1.49, 5.49, 30.86], [4.45, 5.47, 31.01], [2.97, 3.94, 29.11], [2.98, 7.03, 29.11], [4.46, 5.49, 28.99], [2.97, 3.94, 27.02], [2.98, 7.03, 27.02], [1.49, 5.48, 26.97], [4.46, 5.53, 24.89], [2.98, 3.95, 24.95], [2.97, 7.04, 24.85], [1.49, 5.48, 22.89], [2.97, 3.93, 22.9], [2.99, 7.01, 22.71], [4.46, 5.26, 20.96], [3.0, 3.79, 20.81], [2.97, 6.9, 20.27], [4.47, 2.4, 30.86], [1.48, 2.38, 31.01], [-0.0, 0.85, 29.11], [0.0, 3.94, 29.11], [1.49, 2.4, 28.99], [-0.0, 0.85, 27.02], [0.0, 3.94, 27.02], [4.46, 2.39, 26.97], [1.49, 2.39, 24.94], [0.0, 0.84, 24.93], [-0.01, 3.95, 24.95], [4.46, 2.37, 22.98], [-0.01, 0.84, 22.85], [0.01, 3.93, 22.9], [1.49, 2.37, 21.0], [0.02, 0.82, 20.66], [-0.02, 3.78, 20.81], [1.49, 11.68, 30.86], [-1.5, 11.66, 31.01], [2.97, 10.12, 29.11], [2.98, 13.22, 29.11], [-1.49, 11.67, 28.99], [2.97, 10.12, 27.02], [2.98, 13.21, 27.02], [1.49, 11.67, 26.97], [-1.49, 11.62, 24.9], [2.98, 10.11, 24.86], [2.98, 13.2, 24.95], [1.49, 11.67, 22.89], [2.97, 10.12, 22.73], [2.97, 13.23, 22.9], [-1.49, 11.89, 20.92], [2.95, 10.24, 20.48], [2.97, 13.34, 20.82], [-1.48, 8.58, 30.86], [1.48, 8.57, 31.01], [-0.0, 7.03, 29.11], [0.0, 10.13, 29.11], [1.49, 8.58, 28.99], [-0.0, 7.03, 27.02], [0.0, 10.12, 27.02], [-1.49, 8.57, 26.97], [1.49, 8.58, 24.84], [0.0, 7.04, 24.85], [-0.0, 10.11, 24.86], [-1.49, 8.58, 22.81], [-0.01, 7.02, 22.71], [0.0, 10.12, 22.73], [1.49, 8.61, 20.88], [0.01, 6.9, 20.27], [0.03, 10.24, 20.47]], "largest_force_eV_per_A": 0.06}, "run_times": ["structure search with the learned potential PET-MAD and D3 (181 atoms): 210 s on 16 vCPUs (Intel Xeon).", "r²SCAN+rVV10 relaxation of a slab in our DFT code, 3 runs (85 to 181 atoms): 102 to 1,582 s each on 16 vCPUs (AMD EPYC).", "r²SCAN+rVV10 single point of a slab in our DFT code, 3 runs (85 to 181 atoms): 49 to 246 s each on 16 vCPUs (AMD EPYC)."]}